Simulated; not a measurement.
{"formula": "BiP4O12", "space_group": "C2/c", "property": "a calculation that gave no result", "of": {"calculation": "the phonons' Boltzmann equation", "settings": {"functional": "r2SCAN", "temperature": 300, "grain": 100}}, "method": {"name": "the phonons' Boltzmann equation, for the crystal as relaxed in r²SCAN", "program": "dft"}, "notes": ["The remaining notes are on the crystal's structure and ground state.", "r²SCAN can choose the wrong magnetic order, or give one to a crystal that really has none."], "caution": "The crystal's structure or ground state is in some doubt; see the notes after the results.", "structure": {"cell": {"a": 16.011, "b": 7.117, "c": 9.341, "beta": 124.94}, "sites": [["Bi", "4e", 0, 0.2095, 0.25], ["P", "8f", 0.1399, 0.4725, 0.1224], ["P", "8f", 0.1452, 0.1319, 0.6901], ["O", "8f", 0.0647, 0.4871, 0.4332], ["O", "8f", 0.0617, 0.0576, 0.6989], ["O", "8f", 0.1234, 0.3037, 0.1996], ["O", "8f", 0.1373, 0.1111, 0.5223], ["O", "8f", 0.1569, 0.3501, 0.7403], ["O", "8f", 0.2487, 0.4491, 0.1534]], "relaxed_in": "r²SCAN", "starting_structure": "a calculated one from the Materials Project"}, "ground_state": {"method": "r²SCAN", "program": "dft", "energy_above_hull_meV_per_atom": 58, "magnetic_order": "ferromagnetic", "kind_of_order_is_decided_in_this_method": false}, "notes_on_the_results": {"notes": ["The conductivity isn't settled, since in 1 of the first 2 pairs of displaced supercells the electrons settled with other magnetic moments than the crystal's at rest.", "The remaining notes are on the crystal's structure and ground state.", "Learned potentials relaxed some other structures of this formula and put them higher, and DFT didn't calculate them, so one may still be lower.", "The magnetic order is undecided, since a rougher run with opposed spins, which are slight within the atomic spheres, ended near or below parallel spins and wasn't followed up.", "In r²SCAN, a gap as narrow as this crystal's is often half the real one, or less.", "By the formula's charges, its Bi has a partly filled s shell, so in the real crystal those ions may split into two valences, and have no moments. In our tests the lowest forms of BaBiO₃, SrBiO₃ and BiO₂ had two Bi sites and no moments."]}, "run_times": {"this_calculation": ["Drawing of randomly displaced supercells: 5 s on 4 vCPUs (Intel Xeon).", "r²SCAN single point, 4 runs (spin-polarised): from 93 s (102 atoms, 18 k-points) to 2.6 min (170 atoms, 9 k-points) on 16 vCPUs (Intel Xeon), summing to 8.6 min.", "Together these used 2.3 vCPU-hours."]}}